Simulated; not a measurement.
{"formula": "BaPtSb", "space_group": "P-6m2", "property": "surface energy and work function", "of": {"face": "(0 0 0 1)", "termination": "half a plane of Ba, with PtSb at 2.45 Å beneath it as cut"}, "method": {"name": "r²SCAN+rVV10 on a slab", "program": "dft", "known_error": "In our r²SCAN tests, work functions were 0.2 eV too low on average and up to 0.7 (37 faces of 16 crystals), and five elements' mean surface energies within 21% of measurement; compounds' are untested."}, "notes": ["The surface stress is rough: in our test on one face of a metal, it went from 0.8 to 1.9 N/m with the mesh and the thickness.", "The cut leaves half of one plane on each side, and a face that ends in a whole plane can have very different values.", "The cut breaks 16.7 Ba–Pt (3.59 Å) and 16.7 Ba–Sb (3.59 Å) bonds per nm², for the two new faces together.", "The slab is bare and stoichiometric. A learned potential (PET-OMat) chose its cut and starting positions, from which r²SCAN+rVV10 relaxed it. A reconstruction may have been missed, and no other thickness was tried.", "The values leave out spin–orbit coupling."], "caution": "The crystal's structure or ground state is in some doubt; see the notes after the results.", "structure": {"cell": {"a": 4.554, "c": 4.896}, "sites": [["Ba", "1a", 0, 0, 0], ["Pt", "1d", "1/3", "2/3", 0.5], ["Sb", "1f", "2/3", "1/3", 0.5]], "relaxed_in": "r²SCAN+rVV10", "starting_structure": "a calculated one from the Materials Project", "slab": {"atoms": 18, "thickness_A": 14.7, "surface_cell": {"a": 4.55, "b": 7.89, "gamma": 90.0}}}, "values": {"surface_energy_J_per_m2": 1.0, "work_function_eV": 1.52, "tensile_surface_stress_averaged_over_directions_N_per_m": 0.2, "outer_atoms_move_out_from_slab_middle_A": {"Ba": -0.48}}, "ground_state": {"method": "r²SCAN+rVV10", "program": "dft", "energy_above_hull_meV_per_atom": 0, "magnetic_order": "none"}, "notes_on_the_results": {"notes": ["The remaining notes are on the crystal's structure and ground state.", "Only estimates put some other structures of this formula higher, so one may still be lower. They rest partly on a stored DFT result in the DFT code's r²SCAN, shifted by a fit to the scale of the DFT code's r²SCAN+rVV10, and partly on a structure that a learned potential relaxed, and DFT didn't."]}, "run_times": {"this_property": ["The learned potential PET-OMat, first guess at the structure, which DFT may not use (3 atoms): 15 s on 4 vCPUs (AMD EPYC).", "The learned potential PET-OMat, screening and relaxations of candidate slabs, 3 runs (at most 112 atoms): from 26 s (1 face) to 2.2 min (12 faces) on 16 vCPUs (AMD EPYC), summing to 3.1 min.", "r²SCAN+rVV10 relaxation in a fixed cell, 5 runs (cell with vacuum): from 28 s (12 atoms, 64 k-points, 5 steps) to 64 s (24 atoms, 36 k-points, 6 steps) on 16 vCPUs (AMD EPYC), summing to 4.0 min.", "r²SCAN+rVV10 single point, 7 runs: from 22 s (12 atoms, 144 k-points, cell with vacuum) to 65 s (24 atoms, 72 k-points, cell with vacuum) on 16 vCPUs (AMD EPYC), summing to 4.5 min.", "r²SCAN+rVV10 single point, 3 runs: from 56 s (3 atoms, 2,448 k-points) to 1.9 min (3 atoms, 3,168 k-points) on 4 vCPUs (AMD EPYC), summing to 4.2 min.", "Together these used 3.4 vCPU-hours.", "These runs were for 5 cuts of its faces together."]}}